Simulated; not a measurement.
{"formula": "Zn8Si", "space_group": "I4/mmm", "property": "relaxed structure and formation energy", "method": {"name": "r²SCAN", "program": "dft", "known_error": "On alloys and other crystals with few anions or none in our tests, it missed measured formation enthalpies by 0.05 eV per atom and volumes by 1.5% on average. Its competing phases and elements may have used any of our builds. Put on one zero, their energies agreed within 0.13 meV per atom in nine of ten, but about one magnetic run in fifty ended in another state."}, "notes": ["A learned potential took the relaxation's first steps, and DFT finished it. No distortion of lower symmetry was looked for, except any that an order of spins or orbitals brings, so the crystal may be unstable against one.", "The hull is built from a list of measured and predicted phases of these elements, in the same method. Most of those were relaxed by a learned potential and then loosely by DFT, which in a few left the potential's cell as it was.", "The states at the Fermi level are averaged over about 0.1 eV.", "A label such as Zn1 counts that element's sites, in the structure's order.", "The formation energy is relative to hcp Zn and diamond Si.", "Our list of phases has no other structure of this formula, so none was compared."], "caution": "Some of these results are doubtful; see the notes after them.", "structure": {"cell": {"a": 8.24, "c": 3.837}, "sites": [["Zn", "8h", 0.3328, 0.3328, 0], ["Zn", "8i", 0.3349, 0, 0], ["Si", "2a", 0, 0, 0]], "relaxed_in": "r²SCAN", "before_relaxation": {"source": "a calculated one from the Alexandria database", "space_group": "I4/mmm", "cell": {"a": 8.34, "c": 3.944}, "sites": [["Zn", "8h", 0.3329, 0.3329, 0], ["Zn", "8i", 0.3335, 0, 0], ["Si", "2a", 0, 0, 0]]}}, "values": {"formation_energy_eV_per_atom": 0.114, "energy_above_hull_meV_per_atom": 114, "cohesive_energy_eV_per_atom": 1.71, "band_gap_eV": 0.0, "states_at_fermi_level_per_eV_per_atom": 0.28, "unenhanced_sommerfeld_coefficient_mJ_per_K2_per_mol_of_atoms": 0.66, "density_g_per_cm3": 7.03, "volume_Å3_per_atom": 14.47, "magnetic_order": "none", "dimensions_of_bonding": 3, "is_polar": false, "nearest_neighbours_Å": {"Zn–Zn": 2.72, "Zn–Si": 2.73}, "neighbours": {"Zn1": "10 Zn (2 at 2.72, 6 at 2.74 and 2 at 2.75 Å) and 2 Si at 2.73 Å [cuboctahedron]", "Zn2": "11 Zn (5 at 2.72 and 6 at 2.74 Å) and 1 Si at 2.76 Å [cuboctahedron]", "Si": "12 Zn (8 at 2.73 and 4 at 2.76 Å) [cuboctahedron]"}, "shortest_distances_of_other_pairs_Å": {"Si–Si": 3.84}, "lowest_mixture_of_other_formulas": [{"formula": "Zn", "share_of_atoms": 0.889}, {"formula": "Si", "share_of_atoms": 0.111}], "energy_above_that_mixture_meV_per_atom": 114}, "notes_on_the_results": {"notes": ["In a separate calculation of its elastic constants at 0 K, a strain lowered the structure's energy, so it came out mechanically unstable. These values are for it undistorted.", "No lower state came from starting with parallel spins."]}, "run_times": {"relaxation_and_ground_state": ["The learned potential PET-MAD, first guess at the structure, which DFT may not use (9 atoms): 12 s on 4 vCPUs (Intel Xeon).", "r²SCAN single point, 5 runs (9 atoms): from 12 s (81 k-points, spin-polarised) to 18 s (320 k-points, spin-polarised, light settings) on 4 vCPUs (Intel Xeon), summing to 73 s.", "r²SCAN relaxation (9 atoms, 320 k-points, 6 steps): 20 s on 4 vCPUs (Intel Xeon).", "r²SCAN single point with band energies (9 atoms, 320 k-points, bands at 159 k-points): 24 s on 4 vCPUs (Intel Xeon).", "Together these used 8.6 vCPU-minutes."]}}